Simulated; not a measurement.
{"formula": "BaRhBN", "space_group": "P4/nmm", "property": "plasma frequency and Fermi velocity", "method": {"name": "r²SCAN", "program": "The DFT code and BoltzTraP2 26.3.1", "known_error": "In our tests on 28 metals, its plasma frequencies missed the measured ones by 13% in the median and were mostly too high, most of all in the magnets Fe and FeSn, at 1.7 and 2.6 times the measured."}, "notes": ["BoltzTraP2 interpolated the bands from 400 irreducible k-points. The sums over the Fermi surface are at 300 K, without spin–orbit coupling. The plasma frequency is Drude's, unscreened. All electrons are taken to have one mean free path λ, which isn't calculated. Correlations that make electrons heavier are left out."], "structure": {"origin_choice": 2, "cell": {"a": 3.929, "c": 8.245}, "sites": [["Ba", "2c", 0.25, 0.25, 0.3316], ["Rh", "2a", 0.75, 0.25, 0], ["B", "2c", 0.25, 0.25, 0.8558], ["N", "2c", 0.25, 0.25, 0.6889]], "relaxed_in": "r²SCAN", "starting_structure": "a calculated one from the Alexandria database"}, "values": {"plasma_frequency_eV": 3.9, "rms_fermi_velocity_1e5_m_per_s": 3.95, "resistivity_times_mean_free_path_1e-16_ohm_m2": 16.2, "lowest_plasma_frequency_eV": 0.73, "highest_plasma_frequency_eV": 4.75, "resistivity_times_mean_free_path_along_best_axis_1e-16_ohm_m2": 10.9, "resistivity_times_mean_free_path_along_worst_axis_1e-16_ohm_m2": 404}, "ground_state": {"method": "r²SCAN", "program": "dft", "energy_above_hull_meV_per_atom": 97, "magnetic_order": "none"}, "notes_on_the_results": {"notes": ["The plasma frequency is 4.75 eV in the ab plane and 0.73 along c, with a root mean square of 3.90. On their own k-mesh, these sums have 0.59 states per eV and atom at the Fermi level.", "The resistivity times λ is 10.9 × 10⁻¹⁶ Ω m² in the ab plane and 404 along c, with a harmonic mean of 16.2."]}, "run_times": {"this_property": ["r²SCAN single point with band energies, 2 runs (8 atoms, 384 k-points): 19 s (bands at 164 k-points) and 20 s (bands at 72 k-points) on 4 vCPUs (Intel Xeon).", "r²SCAN single point with band energies, 3 runs (8 atoms, 384 k-points): from 7 s (bands at 400 k-points) to 15 s (bands at 320 k-points) on 16 vCPUs, summing to 31 s.", "BoltzTraP2, band interpolation and Boltzmann transport, 3 runs (8 atoms): from 4 s (6 bands, 164 irreducible k-points) to 5 s (5 bands, 400 irreducible k-points) on 4 vCPUs (AMD EPYC), summing to 14 s.", "Together these used 12 vCPU-minutes."]}}